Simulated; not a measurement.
{"material": "amorphous SiO₂/largely crystalline HfO₂ with an oxide layer of 75% Pa and 25% In", "family": "dipole layers between amorphous silica and largely crystalline hafnia", "design": {"dopant": "In", "codopant": "Pa", "share": 75}, "added_cations_1e14_per_cm2": {"In": 1.81, "Pa": 5.44}, "method": "Learned potentials made this structure. NEP89 quenched the two films, and PET-MAD relaxed them, and then, with every mass set to 25 u, melted the middle of the stack at 5000 K, held it at 3200 K for 4.5 ps, cooled it to 1400 K in 9 ps and then to 100 K, and relaxed it. r²SCAN at 500 eV (PAW, Γ point, dipole correction) then relaxed it for up to 12 steps, towards 0.12 eV/Å. Atoms tagged 0 stayed where the potentials put them, and those tagged 2 moved as one body. The undoped stacks' and crystalline oxides' values were calculated beforehand in the DFT code, with the same PAW files. A threshold shift is the vacuum step of a blank, which is the same stack with a layer of HfO₂, less this stack's.", "check_against_measurements": "This method missed its check: for six elements, differences between mean shifts were 0.32 V off, where 0.25 was allowed and predicting no change gives 0.44. That supports a large change's direction, and not its size. The other quantities are unchecked. No measured shift was compared for In. No measured shift was compared for Pa.", "limits": "There is no silicon channel, gate metal or fixed charge, and the layer was put at the interface by hand. The potentials have no explicit long-range electrostatics. PET-MAD's energies favour large dipoles more than r²SCAN's do, so it probably exaggerates differences between layers. The slab's free faces can set its gap. The melt's height is fixed by an assumed volume for each oxide, which the added thickness mostly repeats.", "note": "This is one small glass. Its step scatters from glass to glass by 0.6 to 1.2 V, depending on the layer, so only the mean of many is a prediction. A state's shares are as the DFT code divides it among the atoms, and another division would give other shares.", "zero_of_the_shifts": "The blank only adds HfO₂ to HfO₂, which should shift nothing, yet its vacuum step lies 0.26 ± 0.05 V from that of the stack with no layer, for an unknown cause. So the zero of these shifts is unsure by about that much, and those from the blank were mostly more negative than the measured ones. This layer's mean shift is negative from the blank and positive from the stack with no layer, so the calculation doesn't show which way it moves a threshold.", "threshold_shift_of_all_cells_V": {"mean": -0.176, "standard_error": 0.06, "cells": 127, "mean_from_the_stack_with_no_layer": 0.085}, "r2SCAN": {"vacuum_step_hafnia_less_silica_eV": -2.015, "slab_gap_eV": 2.792, "highest_filled_state_shares": {"O": 0.95, "Si": 0.02, "Hf": 0.01, "Pa": 0.02, "In": 0.0}, "lowest_empty_state_shares": {"O": 0.09, "Si": 0.0, "Hf": 0.0, "Pa": 0.91, "In": 0.0}, "threshold_shift_V": 0.313, "largest_force_left_eV_per_angstrom": 0.09, "dopants": {"In": {"effective_coordination_number": 5.31, "oxygen_bond_angstrom": 2.146, "share_of_its_oxygens_on_Si": 0.18, "share_of_its_oxygens_on_Hf": 0.73}, "Pa": {"effective_coordination_number": 5.76, "oxygen_bond_angstrom": 2.202, "share_of_its_oxygens_on_Si": 0.23, "share_of_its_oxygens_on_Hf": 0.71}}, "Si_O_Si_bridges": 42, "oxygens_on_one_Si": 12, "O_O_bonds": 0}, "structure_from_the_learned_potentials": {"cell_angstrom": [10.5, 10.5, 29.0], "elements": "O O O O O Si Si Si Si O Si Si O O O O O O O O Si Si O O Si Si O O O O Si O O Si Si O O Si O O Si Si Si Si O Si O O O O O O Si Si O O O Si O O O O O Si O O O O O Si O O Hf O Hf Hf Hf Hf O O O O O O O O O O O Hf O O O O O O O O O O O O O O Hf Hf Hf O O O O O Hf Hf Hf O O O O O Hf Hf Hf Hf Hf Hf O Hf O Hf Hf O O O O O Hf Hf O O Hf O O O O Pa Pa O O Pa O O O Pa O O In O O O Pa O O In O O O O O Pa", "tags": "01101001111001001110010101100011110000111111101110000111000000000011100122111121112121122122212112121221121221212121121212212222112211112122211211111111111111111111111111", "positions_angstrom": [[1.5, 6.109, 8.403], [8.872, 10.454, 12.063], [9.054, 6.632, 11.703], [9.453, 1.032, 5.076], [9.5, 4.335, 13.131], [4.208, 8.184, 6.081], [9.647, 2.476, 5.871], [8.808, 3.339, 12.006], [0.065, 7.19, 11.447], [7.271, 6.132, 9.806], [8.134, 4.856, 9.256], [3.072, 6.487, 8.27], [7.533, 4.379, 7.772], [9.976, 2.243, 11.703], [8.498, 3.562, 5.457], [2.8, 2.696, 7.395], [2.193, 1.55, 9.636], [0.245, 0.794, 13.793], [3.309, 4.503, 11.744], [9.347, 2.106, 7.434], [7.524, 4.675, 6.186], [10.302, 0.744, 12.224], [7.769, 8.031, 7.515], [2.578, 1.981, 12.171], [6.704, 9.218, 7.545], [0.041, 6.635, 8.68], [7.528, 5.298, 17.876], [3.265, 4.152, 5.311], [8.193, 6.123, 5.801], [9.105, 8.671, 5.275], [2.474, 0.828, 11.057], [4.867, 2.774, 12.97], [8.978, 0.411, 9.584], [4.873, 0.048, 14.896], [9.963, 10.041, 5.587], [0.976, 9.902, 5.068], [5.645, 8.907, 6.36], [2.952, 1.328, 8.26], [8.277, 3.832, 10.513], [3.844, 10.395, 10.832], [2.875, 6.008, 11.335], [7.639, 7.112, 11.061], [7.988, 10.241, 10.715], [3.365, 3.253, 12.792], [9.646, 5.337, 8.969], [2.338, 2.895, 5.838], [6.477, 0.405, 10.597], [3.472, 6.491, 9.883], [6.195, 0.997, 14.808], [3.351, 7.867, 7.434], [0.69, 3.065, 5.706], [9.98, 10.101, 7.21], [4.397, 5.188, 5.949], [5.132, 10.422, 9.764], [5.741, 9.16, 8.903], [1.238, 6.037, 11.408], [5.934, 4.643, 5.746], [2.359, 10.478, 5.683], [3.961, 5.355, 7.517], [3.424, 9.337, 5.261], [2.252, 0.192, 7.315], [2.692, 1.472, 5.088], [4.458, 0.77, 8.523], [8.807, 7.499, 6.408], [10.143, 7.243, 7.271], [4.354, 6.725, 5.334], [0.016, 7.718, 9.887], [1.08, 0.087, 11.432], [6.484, 7.006, 12.194], [9.003, 0.622, 7.991], [7.481, 0.161, 7.561], [4.062, 6.804, 20.191], [3.961, 5.036, 23.503], [5.111, 3.286, 23.928], [2.813, 8.396, 19.855], [5.897, 10.16, 18.138], [8.143, 5.114, 19.761], [3.406, 8.237, 16.74], [10.361, 3.295, 23.932], [1.73, 10.254, 20.214], [7.007, 6.742, 20.406], [2.548, 6.526, 17.696], [2.669, 3.293, 23.879], [6.827, 3.282, 20.116], [5.432, 5.037, 22.114], [9.359, 3.388, 19.726], [2.443, 3.743, 17.632], [5.431, 8.538, 22.112], [10.358, 10.294, 23.927], [0.336, 6.949, 18.196], [7.916, 10.293, 23.877], [7.958, 8.542, 21.92], [5.432, 1.54, 22.109], [1.511, 3.214, 20.096], [2.666, 10.29, 23.875], [9.405, 10.392, 20.123], [4.65, 1.249, 18.684], [2.71, 1.545, 21.92], [0.328, 2.813, 16.043], [2.709, 8.544, 21.915], [1.456, 6.86, 20.148], [5.108, 10.289, 23.924], [5.106, 6.787, 23.927], [4.758, 4.955, 17.954], [5.556, 3.07, 18.406], [1.297, 10.295, 22.402], [8.203, 8.458, 19.89], [7.96, 5.041, 21.922], [10.357, 6.791, 23.928], [4.212, 3.367, 19.949], [7.915, 6.795, 23.878], [3.464, 0.868, 14.672], [6.55, 3.289, 22.402], [8.256, 1.622, 19.822], [1.3, 3.295, 22.404], [6.818, 10.313, 20.118], [9.664, 6.9, 16.507], [7.961, 1.544, 21.921], [9.553, 8.649, 18.315], [7.918, 3.292, 23.879], [0.474, 3.116, 18.268], [3.959, 8.538, 23.5], [9.209, 8.542, 23.505], [6.271, 2.953, 14.305], [6.546, 6.789, 22.403], [9.212, 5.041, 23.506], [2.665, 6.794, 23.871], [3.964, 1.539, 23.503], [5.02, 9.175, 13.996], [8.407, 1.115, 16.428], [6.548, 10.29, 22.402], [0.181, 8.544, 22.115], [1.615, 8.73, 18.105], [8.1, 2.989, 15.562], [9.545, 1.511, 18.154], [4.642, 9.996, 16.427], [9.213, 1.544, 23.507], [0.248, 10.268, 18.574], [0.182, 1.548, 22.116], [2.71, 5.039, 21.918], [1.295, 6.793, 22.399], [7.532, 2.792, 12.807], [4.214, 8.97, 18.584], [0.181, 5.043, 22.113], [0.059, 4.967, 17.792], [7.569, 7.211, 16.726], [9.663, 4.705, 15.203], [7.731, 6.148, 14.94], [5.125, 3.048, 16.315], [3.607, 4.571, 16.054], [2.735, 3.638, 14.275], [1.652, 1.212, 17.897], [3.346, 6.789, 15.182], [5.28, 7.034, 13.92], [6.824, 8.292, 18.454], [2.081, 9.11, 15.439], [1.715, 7.526, 14.005], [0.451, 8.212, 12.614], [7.412, 9.937, 16.663], [9.422, 6.664, 19.689], [1.478, 0.876, 15.491], [7.793, 8.644, 10.571], [7.084, 1.599, 18.03], [2.911, 1.582, 19.745], [5.283, 4.969, 14.474], [5.467, 7.442, 16.197], [0.789, 5.771, 14.783], [10.205, 0.036, 16.354], [3.398, 6.999, 12.547], [3.138, 5.135, 19.534]]}, "structure_after_r2SCAN": {"cell_angstrom": [10.5, 10.5, 29.0], "elements": "O O O O O Si Si Si Si O Si Si O O O O O O O O Si Si O O Si Si O O O O Si O O Si Si O O Si O O Si Si Si Si O Si O O O O O O Si Si O O O Si O O O O O Si O O O O O Si O O Hf O Hf Hf Hf Hf O O O O O O O O O O O Hf O O O O O O O O O O O O O O Hf Hf Hf O O O O O Hf Hf Hf O O O O O Hf Hf Hf Hf Hf Hf O Hf O Hf Hf O O O O O Hf Hf O O Hf O O O O Pa Pa O O Pa O O O Pa O O In O O O Pa O O In O O O O O Pa", "tags": "01101001111001001110010101100011110000111111101110000111000000000011100122111121112121122122212112121221121221212121121212212222112211112122211211111111111111111111111111", "positions_angstrom": [[1.5, 6.109, 8.403], [8.839, 10.495, 12.049], [9.008, 6.614, 11.621], [9.453, 1.032, 5.076], [9.565, 4.355, 13.089], [4.208, 8.184, 6.081], [9.647, 2.476, 5.871], [8.872, 3.37, 11.941], [0.04, 7.138, 11.422], [7.316, 6.175, 9.652], [8.166, 4.864, 9.209], [3.072, 6.487, 8.27], [7.533, 4.379, 7.772], [10.027, 2.265, 11.614], [8.498, 3.562, 5.457], [2.8, 2.696, 7.395], [2.178, 1.532, 9.629], [0.231, 0.826, 13.707], [3.287, 4.406, 11.638], [9.347, 2.106, 7.434], [7.524, 4.675, 6.186], [10.288, 0.755, 12.138], [7.769, 8.031, 7.515], [2.598, 1.887, 12.139], [6.704, 9.218, 7.545], [0.048, 6.633, 8.669], [7.665, 5.406, 17.562], [3.265, 4.152, 5.311], [8.193, 6.123, 5.801], [9.105, 8.671, 5.275], [2.459, 0.75, 11.011], [4.958, 2.714, 12.798], [8.977, 0.467, 9.587], [4.972, 0.01, 14.729], [9.963, 10.041, 5.587], [0.976, 9.902, 5.068], [5.645, 8.907, 6.36], [2.952, 1.328, 8.26], [8.284, 3.87, 10.49], [3.813, 10.312, 10.79], [2.856, 5.927, 11.274], [7.642, 7.146, 10.905], [7.975, 10.272, 10.684], [3.434, 3.159, 12.68], [9.688, 5.312, 8.95], [2.338, 2.895, 5.838], [6.451, 0.393, 10.587], [3.48, 6.462, 9.867], [6.295, 0.974, 14.715], [3.351, 7.867, 7.434], [0.69, 3.065, 5.706], [9.98, 10.101, 7.21], [4.397, 5.188, 5.949], [5.116, 10.395, 9.744], [5.737, 9.139, 8.898], [1.216, 5.978, 11.381], [5.934, 4.643, 5.746], [2.359, 10.478, 5.683], [3.961, 5.355, 7.517], [3.424, 9.337, 5.261], [2.252, 0.192, 7.315], [2.692, 1.472, 5.088], [4.458, 0.77, 8.523], [8.807, 7.499, 6.408], [10.143, 7.243, 7.271], [4.354, 6.725, 5.334], [0.034, 7.712, 9.885], [1.047, 0.029, 11.379], [6.38, 7.033, 11.902], [9.003, 0.622, 7.991], [7.481, 0.161, 7.561], [4.114, 6.709, 19.992], [4.024, 4.921, 23.26], [5.174, 3.17, 23.685], [2.851, 8.269, 19.629], [5.954, 10.052, 17.955], [8.162, 5.032, 19.458], [3.526, 8.164, 16.55], [10.423, 3.18, 23.689], [1.758, 10.132, 19.972], [7.076, 6.625, 20.157], [2.635, 6.398, 17.48], [2.731, 3.178, 23.636], [6.887, 3.19, 19.835], [5.494, 4.922, 21.871], [9.398, 3.293, 19.449], [2.508, 3.669, 17.456], [5.493, 8.423, 21.869], [10.42, 10.179, 23.684], [0.385, 6.804, 17.914], [7.978, 10.178, 23.635], [8.02, 8.427, 21.677], [5.494, 1.425, 21.866], [1.552, 3.089, 19.892], [2.729, 10.175, 23.632], [9.448, 10.236, 19.84], [4.687, 1.109, 18.488], [2.773, 1.43, 21.677], [0.404, 2.715, 15.881], [2.771, 8.429, 21.672], [1.52, 6.714, 19.889], [5.171, 10.174, 23.682], [5.168, 6.672, 23.684], [4.817, 4.835, 17.838], [5.566, 2.917, 18.194], [1.359, 10.18, 22.159], [8.303, 8.313, 19.666], [8.022, 4.926, 21.68], [10.419, 6.676, 23.685], [4.243, 3.217, 19.757], [7.977, 6.68, 23.635], [3.546, 0.786, 14.47], [6.612, 3.174, 22.159], [8.297, 1.506, 19.576], [1.362, 3.18, 22.161], [6.867, 10.257, 19.908], [9.749, 6.716, 16.15], [8.023, 1.429, 21.678], [9.581, 8.479, 17.994], [7.981, 3.177, 23.636], [0.538, 2.979, 18.086], [4.021, 8.423, 23.258], [9.272, 8.427, 23.263], [6.307, 2.955, 14.191], [6.608, 6.674, 22.16], [9.275, 4.926, 23.264], [2.727, 6.679, 23.628], [4.027, 1.424, 23.26], [5.153, 9.172, 13.822], [8.459, 1.029, 16.17], [6.61, 10.175, 22.159], [0.243, 8.429, 21.873], [1.654, 8.584, 17.876], [8.19, 2.945, 15.434], [9.591, 1.383, 17.924], [4.69, 9.967, 16.254], [9.275, 1.429, 23.264], [0.281, 10.117, 18.301], [0.245, 1.432, 21.873], [2.772, 4.924, 21.675], [1.357, 6.678, 22.156], [7.614, 2.795, 12.743], [4.274, 8.881, 18.403], [0.243, 4.928, 21.871], [0.101, 4.814, 17.509], [7.659, 7.364, 16.457], [9.913, 4.547, 15.17], [7.476, 6.811, 14.496], [5.134, 2.974, 16.142], [3.658, 4.573, 15.898], [2.872, 3.515, 14.187], [1.699, 1.084, 17.668], [3.481, 6.723, 15.034], [5.421, 7.027, 13.741], [6.895, 8.231, 18.283], [2.175, 9.042, 15.246], [1.779, 7.355, 13.898], [0.402, 8.103, 12.65], [7.491, 9.804, 16.433], [9.508, 6.54, 19.447], [1.581, 0.75, 15.295], [7.87, 8.681, 10.469], [7.123, 1.478, 17.774], [2.949, 1.447, 19.53], [5.397, 4.915, 14.406], [5.517, 7.462, 16.085], [1.116, 5.505, 14.762], [10.295, -0.075, 16.138], [3.396, 6.898, 12.481], [3.231, 5.022, 19.367]]}, "run_times": ["melt and quench of 2 cells with the learned potential PET-MAD, 64 runs (170 atoms): 4,447 to 6,312 s each on 4 vCPUs (AMD EPYC).", "r²SCAN relaxation, 128 runs (170 atoms): 335 to 3,341 s each on 16 vCPUs (AMD EPYC, Intel Xeon).", "HSE06 single point, 4 runs (170 atoms): 583 to 734 s each on 16 vCPUs (AMD EPYC)."]}